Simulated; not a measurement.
{"formula": "UAu2Al2", "space_group": "P4/nmm", "property": "Mössbauer parameters", "of": {"nucleus": "197Au"}, "method": {"name": "r²SCAN", "program": "dft", "known_error": "Those of linear gold(I) were 11 to 38% too small, and those of square-planar gold(III) up to 1.9 mm/s off, most of all where the measured one is near zero. These runs use the DFT code's usual PAW data, as the ground state did."}, "notes": ["The hyperfine field rests on the calculated magnetic order, leaves out its orbital and dipolar parts, which can be as large, and isn't given as a value. It has hardly been tested at this nucleus, and may be several times off.", "Spin–orbit coupling is left out, which can move the gradients at and beside U and Au. In our tests it moved some heavy elements' by next to nothing, and Bi's in Bi₂Se₃ by over half.", "The gradients are those of the magnetic state, whose order, uneven filling of the orbitals or slight distortion can give a site a gradient or an asymmetry that the structure's symmetry forbids.", "The line was fitted to shifts from −1.47 to +2.45 mm/s, so one outside that range may be further off.", "The remaining notes are on the crystal's structure and ground state.", "A partly filled 5f shell has several states in r²SCAN, and a calculation can end in one that is up to 0.1 eV per atom above the lowest, with another gap and another ranking of the magnetic orders. In our tests, r²SCAN's volumes for metals with moments on uranium ran from 4% too small to 7% too large.", "DFT can miss strong correlation in the 5f bands of uranium, so the real states at the Fermi level may be quite different.", "r²SCAN can give a metal moments that are too large, or that the real one lacks, and can choose the wrong order."], "caution": "The crystal's structure or ground state is in some doubt; see the notes after the results.", "structure": {"origin_choice": 2, "cell": {"a": 4.342, "c": 10.564}, "sites": [["U", "2c", 0.25, 0.25, 0.2478], ["Au", "2a", 0.75, 0.25, 0], ["Au", "2c", 0.25, 0.25, 0.6316], ["Al", "2b", 0.75, 0.25, 0.5], ["Al", "2c", 0.25, 0.25, 0.8672]], "relaxed_in": "r²SCAN", "starting_structure": "a calculated one from the Materials Project"}, "values": {"sites": {"Au1": {"isomer_shift_mm_per_s": null, "quadrupole_splitting_mm_per_s": -1.95, "Vzz_1e21_V_per_m2": -18.3, "asymmetry": 0.17, "Vzz_axis": "along c", "contact_hyperfine_field_T": null}, "Au2": {"isomer_shift_mm_per_s": null, "quadrupole_splitting_mm_per_s": 0.77, "Vzz_1e21_V_per_m2": 7.25, "asymmetry": 0.05, "Vzz_axis": "along c (towards a neighbouring Al)", "contact_hyperfine_field_T": null}}}, "ground_state": {"method": "r²SCAN", "program": "dft", "energy_above_hull_meV_per_atom": 0, "magnetic_order": "antiferromagnetic"}, "notes_on_the_results": {"notes": ["The parameters are for atoms at rest. Velocities are for the γ ray of 77.3 keV. The splitting has the sign of eQVzz, for the ground level's tabulated quadrupole moment Q of +547 mb (Stone, IAEA, INDC(NDS)-0833, 2021). A site's number counts its element's sites in the structure's order.", "At Au1 the isomer shift comes out as +4.06 mm/s.", "At Au1 the calculation gives a contact hyperfine field of size 4.9 T.", "At Au2 the isomer shift comes out as +5.45 mm/s.", "At Au2 the calculation gives a contact hyperfine field of size 0.7 T.", "By Löwdin's projections in the DFT code, Au1's d orbitals hold 9.57 electrons, and dxy + dx²−y² − (dxz + dyz)/2 − dz² is +0.04, with z along the axis of Vzz; Au2's d orbitals hold 9.49 electrons, and dxy + dx²−y² − (dxz + dyz)/2 − dz² is 0.00, with z along the axis of Vzz. These counts move charge from anions to cations, so they compare only between sites with like neighbours, and to about 0.03 electron. A positive imbalance makes Vzz more positive, but uneven p orbitals, which aren't counted, often outweigh it.", "The isomer shift is against a source in Pt, from the density at the nucleus by a straight line that is fitted to the measured shifts of 12 sites. It misses those by nearly a fifth of their range, so the shift isn't given as a value.", "The remaining notes are on the crystal's structure and ground state.", "The ground state's moments on uranium are the spins alone, without the orbital moments that spin–orbit coupling brings. The real moments on uranium, and their order, may be quite different, and in many such metals they vanish.", "In its magnetic order, a distortion strains the crystal by up to 0.5% and shifts atoms by up to 0.02 Å, which is averaged out in the structure that is given."]}, "run_times": {"this_property": ["r²SCAN single point with electric field gradients (20 atoms, 480 k-points, spin-polarised): 4.2 min on 16 vCPUs (Intel Xeon).", "r²SCAN single point with electric field gradients on a coarser k-mesh as a check (20 atoms, 216 k-points, spin-polarised): 4.0 min on 16 vCPUs (Intel Xeon).", "r²SCAN single point (20 atoms, 216 k-points, spin-polarised): 2.3 min on 16 vCPUs (AMD EPYC).", "Together these used 2.8 vCPU-hours."]}}